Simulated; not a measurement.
{"formula": "BaMg4Zn4", "space_group": "P4_2/nmc", "property": "orbital make-up of the electronic states", "method": {"name": "r²SCAN, with Löwdin's projections of the states", "program": "our DFT code", "known_error": "In our tests on 61 crystals, our DFT code and VASP agreed within 0.05 eV on a centre and 1 point on a share nine times in ten, but another choice of orbitals often changes a share by 10 to 60% of itself, and typically moves a centre by 0.1 eV, or by 0.3 for an early metal's d and 0.7 for a metal's p."}, "notes": ["Our DFT code projects the states on free atoms' orbitals, made orthogonal by Löwdin's method, and our own script averages over energy, so counts and shares are approximate.", "A shell's centre is the mean energy of the middle 80% of its filled states, over all its element's atoms, and its marks are the means around their 10% and 90% points. Its count includes its share of the bonds, so a formally empty shell has one too.", "In our tests against measurement (in arXiv:1505.05245 and arXiv:2007.11150), r²SCAN put the d states of Zn and Cd 1.6 to 3.2 eV too high.", "Energies are from the Fermi level, and states are counted down to −17 eV. A shell may have gaps between its marks, so its centre is a mean and needn't be a level. Weight in a distant band can pull a mark far out, and the centre too.", "Densities of states are of both spins, and are converged to about 5%, except beside narrow peaks and in dips. Those at the Fermi level are averaged over about 0.1 eV, so beside a steep edge they take in its tail.", "The empty d shell of Ba is projected on for the shares, and not for the counts.", "The d shell of Ba is wide enough to take in part of the neighbours' states, so its weight at the Fermi level can be too high.", "These states are calculated without spin–orbit coupling, which would split Ba 5p."], "caution": "Some of these results are doubtful; see the notes after them.", "values": {"filled_shells": {"Ba 5p": {"electrons_per_atom": 6.0, "centre_eV": -13.99, "lower_mark_eV": -14.0, "upper_mark_eV": -13.9}, "Zn 3d": {"electrons_per_atom": 10.0, "centre_eV": -7.44, "lower_mark_eV": -7.8, "upper_mark_eV": -7.2}}, "states_at_the_fermi_level_per_eV_per_atom": 0.48, "mean_states_per_eV_per_atom_in_ranges_from_the_fermi_level": {"−1.5 to 0 eV": 0.42, "−0.3 to 0 eV": 0.53, "0 to 0.3 eV": 0.52, "0 to 1.5 eV": 0.38}, "shares_at_the_fermi_level_percent": {"Ba 5d": 26, "the rest": 73}, "states_at_the_fermi_level_per_eV_per_atom_of_its_element": {"Ba 5d": 1.13, "Zn 3d": 0.005}}, "structure": {"origin_choice": 2, "cell": {"a": 6.661, "c": 9.291}, "sites": [["Ba", "2a", 0.75, 0.25, 0.75], ["Mg", "8g", 0.25, -0.0007, 0.6305], ["Zn", "8g", 0.25, 0.0679, 0.9239]], "relaxed_in": "r²SCAN", "starting_structure": "a calculated one from the Alexandria database"}, "ground_state": {"method": "r²SCAN", "program": "our DFT code", "energy_above_hull_meV_per_atom": 53, "magnetic_order": "none"}, "notes_on_the_results": {"notes": ["Within 1.5 eV of the Fermi level the density of states, per eV and atom and averaged over about 0.1 eV, is highest (0.56) at −0.15 eV. It stays above half of that from −1.78 to +0.62 eV, which reaches beyond those 1.5 eV. Within 1.5 eV of the Fermi level it is lowest (0.27) at +0.65 eV.", "The rest of the states lies in shells that aren't named, such as most elements' outer s, or in no orbital, as between the atoms. At the Fermi level it is so large that the named shells are a poor description. Most metals' empty p shells aren't projected on, so their neighbours' counts and shares take in part of that weight."]}, "run_times": {"this_property": ["Our DFT code, r²SCAN single point with density of states, 2 runs (18 atoms, 144 k-points, 700-point k-mesh for the density of states): 21 to 59 s each on 16 vCPUs.", "Of these, the runs added for the analysis of the shells (methods run: r²SCAN) used 16 vCPU-minutes.", "Of these, the runs added for the analysis of the Fermi level (methods run: r²SCAN) used 5.6 vCPU-minutes.", "A calculation may also rest on runs that weren't added for it."]}}